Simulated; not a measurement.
{"formula": "TlPuSe2", "space_group": "P6_3/mmc", "property": "refractive index and optical absorption", "method": {"name": "r²SCAN+rVV10 by independent particles, moved to HSE06's gap, without excitons, local fields, phonons or spin–orbit coupling", "program": "dft", "known_error": "We have no test on magnets, and in our tests on 54 other crystals with direct gaps over 1.2 eV, it missed the refractive index measured below the gap by 3% on average."}, "notes": ["Spin–orbit coupling, which is left out, splits a partly filled f shell, and may change the gap and this spectrum markedly.", "The onsets share the error of HSE06's gap. We have no test on such magnets, and in our tests on four magnetic dioxides of actinides HSE06 missed the measured gap by 0.3 eV on average.", "Coordinates of k are in the reciprocal axes of the conventional cell.", "The remaining notes are on the crystal's structure and ground state.", "A partly filled 5f shell has several states in r²SCAN, and a calculation can end in one that is up to 0.1 eV per atom above the lowest, with another gap and another ranking of the magnetic orders.", "r²SCAN puts the filled 5f levels of plutonium too high and the empty ones too low, so the real gap may be much wider than r²SCAN's.", "r²SCAN+rVV10 can choose the wrong magnetic order, or give one to a crystal that really has none."], "caution": "Some of these results are doubtful; see the notes after them.", "values": {"refractive_index_at_long_wavelengths": 2.59, "electronic_permittivity": 6.71, "refractive_index_at_589_nm": 2.79, "refractive_index_at_589_nm_by_polarisation": {"across c": 2.86, "along c": 2.65}, "birefringence_at_long_wavelengths": 0.11, "birefringence_at_589_nm": 0.227, "abbe_number": null, "onset_of_direct_absorption_at_1_per_μm_eV": 2.55, "onset_above_band_gap_eV": 0.84, "onset_of_direct_absorption_at_10_per_μm_eV": 2.79, "direct_absorption_at_589_nm_per_μm": 0, "efficiency_of_an_ideal_solar_cell_0.5_μm_thick_by_direct_absorption_percent": 7.0}, "structure": {"cell": {"a": 4.251, "c": 15.289}, "sites": [["Tl", "2c", "1/3", "2/3", 0.25], ["Pu", "2a", 0, 0, 0], ["Se", "4f", "1/3", "2/3", 0.604]], "relaxed_in": "r²SCAN+rVV10", "starting_structure": "a calculated one from the Alexandria database"}, "ground_state": {"method": "r²SCAN+rVV10", "program": "dft", "energy_above_hull_meV_per_atom": 0, "magnetic_order": "antiferromagnetic", "kind_of_order_is_decided_in_this_method": false}, "notes_on_the_results": {"notes": ["Every transition is moved up by 1.77 eV, which makes the least direct gap 2.55 eV, as in HSE06. The band gap in HSE06 is 1.72 eV, and without phonons nothing is absorbed between the two.", "The transition across r²SCAN+rVV10's least direct gap, at a point near k = (0.32, 0.32, 0.5), is forbidden or nearly so: its Kane energy 2|p|²/m is under 0.01 eV. The first transition at that point whose mean Kane energy is 1 eV or more lies 2.81 eV higher.", "Some polarisation reaches 1 per μm at 2.55 eV, and at 2.98 eV all of them do, a spread of 0.43 eV. By axis, it is first reached at 2.55 eV across c and 2.98 eV along c.", "Up to 10 eV, the mean ε₂, smoothed by 0.1 eV, has peaks of 2.1 at 2.9 eV, 5.8 at 4.1 eV and 14 at 5.9 eV.", "The mean index rises by 0.3463 from 656 to 486 nm, for an Abbe number of 5.2, which doesn't count, since the crystal absorbs at or near those wavelengths.", "Sunlight (AM1.5G) offers 22.0 mA/cm² above the band gap of 1.72 eV, of which a film 500 nm thick on a mirror, with no reflection at its front, absorbs 5.5 by direct transitions. With only the radiative loss of a perfect absorber with that gap, a film's efficiency would be 7.0%. With so indirect a gap a real film also absorbs with a phonon's help, as silicon does, and could be far more efficient. That is as uncertain as the absorption near the edge.", "The shift exceeds the gap that it corrects, so the strength of the absorption near the edge is uncertain. Where that absorption is strong, the index is uncertain too, even at long wavelengths. In a magnet one shift for all transitions is crude, and those within an ion's own shell, which colour many such crystals, are missing. Its magnetic order, with its orbitals, has less symmetry than the given structure, and so adds to any difference between polarisations. Domains, or warmth, would average that part out. With Tl and Pu, spin–orbit coupling could lower the edge by anything from almost nothing to about 1.2 eV, and no value from this spectrum is corrected for that. If p, d or f levels of Tl and Pu form a band edge, spin–orbit coupling mixes them, which can brighten a weak or forbidden transition, though not one that parity forbids, and can shrink the spread between polarisations. r²SCAN+rVV10 misplaces the f levels of Pu, so the transitions from or to them are unreliable.", "The order of its spins splits polarisations that the given structure makes alike, so the spread of the onsets is unsure, and the birefringence may owe something to that order.", "The remaining notes are on the crystal's structure and ground state.", "The ground state's moments on plutonium are the spins alone, without the orbital moments that spin–orbit coupling brings. The real moments on plutonium, and their order, may be quite different, or they may vanish.", "The magnetic order is undecided, since the lowest states are too close to rank with confidence.", "The gap depends on the order: in r²SCAN+rVV10 and on the same k-points, another state, with a net moment of 5.0 μB per formula unit, has a gap that is 0.11 eV narrower.", "A distortion to a lower symmetry strains the crystal by up to 0.7% and shifts atoms by up to 0.03 Å, which is averaged out in the structure that is given."]}, "run_times": {"this_property": ["HSE06 single point with band energies, 2 runs (8 atoms, 30 k-points, bands at 8 k-points, spin-polarised): 4.8 to 35 min each on 16 vCPUs (Intel Xeon).", "PBEsol+U single point, 2 runs (8 atoms, 12 k-points, spin-polarised): 11 to 21 s each on 4 vCPUs (Intel Xeon).", "PBEsol+U search for the lowest filling of the orbitals (8 atoms, 12 k-points, spin-polarised, light settings): 2.3 min on 4 vCPUs (Intel Xeon).", "r²SCAN+rVV10 single point with independent-particle optics, 2 runs (8 atoms, 168 k-points, spin-polarised): 73 s (1 k-point for the optics, 38 empty bands) and 10 min (67 empty bands, k·p interpolation between the k-points) on 16 vCPUs (Intel Xeon).", "Together these used 14 vCPU-hours."]}}